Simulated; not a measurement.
{"material": "amorphous Sn₅₃In₂₈Hf₁₉ oxide", "family": "amorphous oxide semiconductors", "design": {"base": "Sn", "second": "Hf", "second_percent": 19, "third": "In", "third_percent": 28, "fourth": null, "fourth_percent": 0}, "nominal_atomic_percent": {"Hf": 6.64, "In": 9.79, "O": 65.03, "Sn": 18.53}, "method": "One cell of this glass, which learned potentials quenched from the melt and DFT then relaxed. One cell's values scatter about the glass's. Springs kept the hot anions from pairing. So fast a quench leaves more disorder than a real glass has, and the composition may really crystallise or unmix. VASP then calculated the cells in r²SCAN+rVV10 at one k-point, without spin. A cell counts as relaxed if no force is over 0.15 eV/Å. A learned potential proposes how the ions follow a strain or a field, and directions in which it slides are pinned. That can leave one cell's modulus a fifth too high. The moduli are Voigt's averages, an upper bound. Neighbours are counted within 1.32 times the cation's usual distance to its three nearest anions, and their means are over the cations. The mean bond length averages each kind of bond's median. The formation energy is from the elements' crystals and molecules, whose runs had their own cutoff and k-meshes, with no correction. The electrons' responses are plain r²SCAN's. ε∞ is from our DFT code, by perturbation theory on a 3×3×3 mesh, with the cells as VASP had relaxed them. The ions' part of κ is VASP's, with Born charges from a finite field at one k-point. The spectrum is VASP's, of independent electrons on a 3×3×3 mesh, with the empty bands raised by HSE06's shift. Tauc's line is fitted where α is 30,000 to 200,000 per cm, and no gap is given where it ends well below the cells' lowest transitions. The index is at 633 nm, from our DFT code's ε∞, with that spectrum's dispersion.", "check_against_measurements": {"summary": "Against measurements on dense films and bulk glasses of oxides and oxynitrides, this method's mean error, and its root-mean-square error in a change, were: density 1% low and 5% (45 cases); Young's modulus 18% low and 21% (29 cases); index 1% high and 3% (34 cases); dielectric constant κ 3% low and 37% (76 cases); Tauc gap 13% low and 23% (31 cases, and 1 with no value). Over amorphous materials of all sorts, they were 1% high and 2% for 50 bond lengths, and 1% high and 13% for 53 coordination numbers. No formation energy or thermal conductivity was compared. Those cases had ε∞ from VASP's finite field at one k-point, so the index and κ with our DFT code's ε∞ haven't been compared with measurements.", "properties": {"density": {"bar": "met", "least_change_taken_as_resolved": "12%"}, "Young's modulus": {"bar": "missed, with an error in a change of 21% (23% among films), against a bar of 11% and 64% for predicting no change", "least_change_taken_as_resolved": "26%"}, "refractive index": {"bar": "missed, with an error in a change of 4.1% among films, against a bar of 3.5% and 19% for predicting no change", "least_change_taken_as_resolved": "7%"}, "dielectric constant κ": {"bar": "missed, with an error in a change of 37% (45% among films), against a bar of 15% and 90% for predicting no change", "least_change_taken_as_resolved": "57%"}, "mean bond length": {"bar": "missed, with an error in a change of 2.7% among films, against a bar of 2% and 22% for predicting no change", "least_change_taken_as_resolved": "4%"}, "mean coordination number": {"bar": "missed, with an error in a change of 13% (15% among films), against a bar of 10% and 69% for predicting no change", "least_change_taken_as_resolved": "17%"}}}, "atoms_in_the_cell": {"Hf": 7, "In": 10, "O": 65, "Sn": 18}, "density_g_per_cm3": 7.223, "youngs_modulus_gpa": 113.654, "mean_coordination": 5.971, "mean_bond_length_angstrom": 2.108, "formation_energy_ev_per_atom": -2.179, "static_dielectric_constant": 14.733, "refractive_index": 2.103, "tauc_gap_ev": 2.871, "bulk_modulus_gpa": 120.546, "shear_modulus_gpa": 42.318, "electronic_dielectric_constant": 4.249, "hse06_gap_between_levels_at_gamma_ev": 2.587, "failures": [], "structure_from_the_learned_potential": {"cubic_cell_side_angstrom": 10.885, "positions_angstrom": {"Hf": [[4.749, 8.025, 8.894], [7.565, 9.137, 7.823], [7.541, 8.732, 0.456], [5.676, 10.442, 5.639], [8.539, 4.321, 5.94], [3.235, 10.784, 7.858], [2.807, 3.156, 9.236]], "In": [[7.539, 4.714, 9.693], [3.918, 5.037, 4.056], [10.304, 8.067, 2.924], [2.065, 8.005, 0.24], [6.261, 2.212, 7.665], [0.139, 10.834, 1.791], [0.399, 4.544, 3.913], [10.802, 9.485, 9.052], [0.995, 9.838, 5.149], [5.765, 2.647, 0.646]], "O": [[7.031, 0.14, 7.32], [2.219, 2.661, 4.073], [4.674, 9.419, 7.286], [2.017, 0.798, 1.929], [9.864, 3.29, 4.796], [5.802, 5.919, 9.445], [1.8, 4.758, 8.187], [9.897, 8.965, 4.809], [6.293, 7.372, 7.438], [3.454, 9.508, 9.541], [0.366, 5.128, 10.455], [7.082, 4.297, 7.519], [6.398, 9.688, 1.964], [5.087, 8.714, 4.42], [9.123, 8.649, 10.065], [3.502, 9.151, 1.407], [5.22, 5.875, 5.484], [2.113, 5.381, 5.013], [8.525, 6.832, 0.969], [7.464, 2.469, 5.725], [9.458, 8.614, 7.511], [1.205, 10.567, 7.877], [9.092, 9.461, 1.859], [3.591, 6.909, 10.323], [6.968, 7.027, 3.26], [3.711, 6.689, 7.584], [4.232, 3.945, 10.768], [10.135, 6.313, 4.093], [4.916, 0.988, 4.302], [4.702, 1.071, 6.881], [1.146, 10.02, 0.011], [0.408, 7.293, 1.266], [3.363, 1.184, 9.481], [0.77, 7.605, 9.397], [7.344, 4.348, 4.043], [9.233, 3.512, 10.201], [8.188, 6.332, 5.888], [0.997, 9.446, 3.118], [7.388, 0.31, 4.393], [1.43, 4.163, 2.205], [4.609, 3.559, 2.655], [2.798, 10.728, 5.695], [6.988, 2.053, 2.285], [4.705, 3.406, 5.338], [2.24, 2.052, 7.197], [4.338, 1.303, 1.184], [9.657, 0.495, 8.747], [10.617, 0.665, 5.861], [10.642, 5.563, 6.728], [6.702, 4.689, 0.912], [9.639, 3.137, 7.391], [7.239, 9.064, 5.815], [6.911, 2.439, 9.704], [10.287, 1.611, 0.67], [6.47, 8.983, 9.556], [9.663, 4.4, 2.123], [9.585, 0.928, 3.077], [0.682, 2.694, 9.124], [1.986, 2.863, 0.232], [5.9, 7.498, 0.776], [1.093, 7.921, 6.265], [4.154, 6.369, 2.389], [9.137, 5.891, 9.02], [4.523, 3.613, 8.081], [7.768, 0.155, 0.303]], "Sn": [[3.065, 10.875, 0.338], [4.865, 5.756, 0.467], [8.789, 1.536, 10.197], [7.808, 0.167, 2.392], [1.91, 6.206, 6.838], [2.839, 2.6, 2.092], [6.078, 2.665, 4.001], [9.959, 7.375, 5.987], [5.01, 8.289, 2.448], [10.129, 6.861, 10.552], [3.337, 1.846, 5.458], [9.061, 1.382, 4.914], [6.527, 7.329, 5.215], [7.976, 5.437, 2.414], [5.297, 5.365, 7.471], [0.064, 3.544, 0.764], [10.638, 4.483, 8.588], [0.227, 1.502, 7.606]]}}, "structure_relaxed_by_dft": {"cubic_cell_side_angstrom": 10.862, "positions_angstrom": {"Hf": [[4.763, 7.995, 8.89], [7.557, 9.139, 7.803], [7.524, 8.711, 0.453], [5.647, 10.415, 5.617], [8.53, 4.322, 5.928], [3.244, 10.758, 7.841], [2.808, 3.154, 9.216]], "In": [[7.519, 4.714, 9.682], [3.884, 5.039, 4.048], [10.283, 8.042, 2.914], [2.06, 7.985, 0.256], [6.251, 2.214, 7.64], [0.143, 10.807, 1.787], [0.404, 4.525, 3.913], [10.79, 9.451, 9.027], [1.003, 9.815, 5.13], [5.764, 2.634, 0.644]], "O": [[7.019, 0.16, 7.301], [2.2, 2.655, 4.058], [4.682, 9.392, 7.27], [2.017, 0.799, 1.927], [9.847, 3.273, 4.787], [5.781, 5.906, 9.427], [1.792, 4.74, 8.171], [9.873, 8.954, 4.788], [6.284, 7.352, 7.431], [3.48, 9.496, 9.531], [0.363, 5.11, 10.433], [7.073, 4.296, 7.494], [6.383, 9.666, 1.966], [5.067, 8.703, 4.414], [9.117, 8.633, 10.052], [3.498, 9.136, 1.414], [5.195, 5.868, 5.465], [2.096, 5.377, 5.025], [8.499, 6.803, 0.952], [7.442, 2.473, 5.703], [9.447, 8.597, 7.489], [1.214, 10.541, 7.863], [9.069, 9.437, 1.855], [3.578, 6.89, 10.305], [6.944, 7.019, 3.249], [3.7, 6.677, 7.573], [4.216, 3.93, 10.746], [10.073, 6.276, 4.059], [4.904, 1.001, 4.287], [4.693, 1.071, 6.865], [1.147, 9.991, 0.005], [0.402, 7.266, 1.261], [3.366, 1.187, 9.46], [0.785, 7.563, 9.352], [7.327, 4.356, 4.047], [9.205, 3.502, 10.179], [8.162, 6.322, 5.867], [1.014, 9.41, 3.103], [7.376, 0.289, 4.394], [1.446, 4.185, 2.199], [4.602, 3.568, 2.649], [2.811, 10.699, 5.679], [6.977, 2.051, 2.292], [4.675, 3.417, 5.333], [2.234, 2.053, 7.183], [4.344, 1.294, 1.19], [9.624, 0.483, 8.717], [10.601, 0.656, 5.847], [10.597, 5.537, 6.697], [6.682, 4.676, 0.921], [9.611, 3.111, 7.374], [7.221, 9.046, 5.809], [6.89, 2.436, 9.68], [10.263, 1.594, 0.659], [6.474, 8.966, 9.535], [9.635, 4.358, 2.112], [9.572, 0.932, 3.073], [0.68, 2.68, 9.112], [1.984, 2.861, 0.233], [5.881, 7.482, 0.764], [1.089, 7.902, 6.235], [4.129, 6.365, 2.386], [9.114, 5.877, 8.989], [4.512, 3.612, 8.063], [7.733, 0.162, 0.306]], "Sn": [[3.068, 10.851, 0.338], [4.844, 5.736, 0.477], [8.763, 1.529, 10.167], [7.792, 0.168, 2.396], [1.895, 6.205, 6.849], [2.84, 2.603, 2.084], [6.058, 2.68, 3.997], [9.927, 7.364, 5.963], [5.002, 8.273, 2.446], [10.111, 6.838, 10.519], [3.324, 1.849, 5.446], [9.038, 1.372, 4.911], [6.502, 7.316, 5.205], [7.971, 5.429, 2.417], [5.288, 5.358, 7.445], [0.066, 3.527, 0.762], [10.606, 4.463, 8.568], [0.228, 1.49, 7.592]]}}, "run_times": ["r²SCAN response to a field in our DFT code, 4 runs (100 to 103 atoms): 33 to 51 s each on one H100."]}